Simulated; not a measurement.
{"formula": "LiSb2F7", "space_group": "Pnma", "property": "spin–orbit splittings at the band edges", "method": {"name": "r²SCAN with spin–orbit coupling", "program": "dft", "known_error": "In our tests on 11 semiconductors with no atom heavier than tellurium, r²SCAN's split-off energies were typically 5% under the measured ones (in Carrier and Wei, arXiv:cond-mat/0403409), while its gaps are usually too narrow, and its spin splittings have had only one test against measurement (Sakano et al., arXiv:1205.3005)."}, "notes": ["The bands, and so the gap, were made self-consistent with spin–orbit coupling, with no atom moved.", "The crystal has an inversion, which with time reversal keeps every level twofold, so no band's spins are split.", "Coordinates of k are in the reciprocal axes of the conventional cell.", "The remaining notes are on the crystal's structure and ground state.", "The gap of a halide in r²SCAN+rVV10 is typically 25 to 35% too narrow, by our tests."], "caution": "The crystal's structure or ground state is in some doubt; see the notes after the results.", "values": {"r²SCAN_gap_without_the_coupling_eV": 5.13, "r²SCAN_gap_with_the_coupling_eV": 5.08, "valence_top_at": "near k = (0.25, 0, 0.25)", "conduction_bottom_at": "Γ", "valence_spin_splitting_meV": 0, "valence_spin_splitting_coefficient_α_eV_Å": 0, "conduction_spin_splitting_meV": 0, "conduction_spin_splitting_coefficient_α_eV_Å": 0}, "structure": {"cell": {"a": 8.516, "b": 14.351, "c": 4.631}, "sites": [["Li", "4c", 0.0821, 0.25, 0.1449], ["Sb", "8d", 0.1086, 0.5992, 0.2864], ["F", "4c", 0.4087, 0.25, 0.6259], ["F", "8d", -0.0058, 0.6567, 0.6022], ["F", "8d", 0.1495, -0.0019, 0.5974], ["F", "8d", 0.1978, 0.153, 0.9432]], "relaxed_in": "r²SCAN+rVV10", "starting_structure": "a calculated one from the Materials Project"}, "ground_state": {"method": "r²SCAN+rVV10", "program": "dft", "energy_above_hull_meV_per_atom": 0, "magnetic_order": "none"}, "notes_on_the_results": {"notes": ["Without the coupling, neither edge is a threefold level that lies clear of the other bands, so no split-off energy is given.", "The remaining notes are on the crystal's structure and ground state.", "Learned potentials relaxed some other structures of this formula and put them higher, and DFT didn't calculate them, so one may still be lower."]}, "run_times": {"this_property": ["r²SCAN single point (40 atoms, 16 k-points): 18 s on 4 vCPUs (AMD EPYC).", "r²SCAN single point (40 atoms, 72 k-points): 38 s on 16 vCPUs (Intel Xeon).", "r²SCAN single point with band energies, 2 runs (40 atoms, 16 k-points): 15 s (bands at 25 k-points) and 36 s (bands at 87 k-points) on 16 vCPUs (AMD EPYC).", "r²SCAN+SOC single point with band energies (40 atoms, 16 k-points, with a search for the band edges over many further k-points): 29 s on 16 vCPUs (AMD EPYC).", "Together these used 33 vCPU-minutes."]}}